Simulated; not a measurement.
{"formula": "WCrB2", "space_group": "Amm2", "property": "magnetic moments under pressure", "method": {"name": "r²SCAN, from cells of slightly less and more volume with the shape and atoms relaxed, at 0 K", "program": "dft", "known_error": "In our tests of r²SCAN on three strongly magnetic metals, the net moment's fall with pressure was within 12% of the measured one in two of them, but three times too small in YFe₂, and in 29 crystals whose d ln m/d ln V was 1 or more, another meta-GGA found no magnetic order in half, and typically differed by a factor of two in the rest."}, "notes": ["The values leave out spin–orbit coupling.", "The remaining notes are on the crystal's structure and ground state.", "r²SCAN puts the magnetic metals Cr, Fe and Co too low in energy beside many of their compounds, so one that has been made can seem unstable, most of all where that element is among its competing phases.", "r²SCAN can give a metal moments that are too large, or that the real one lacks, and can choose the wrong order."], "structure": {"cell": {"a": 2.997, "b": 3.134, "c": 8.119}, "sites": [["W", "2a", 0, 0, 0], ["Cr", "2b", 0.5, 0, 0.2907], ["B", "2a", 0, 0, 0.7146], ["B", "2b", 0.5, 0, 0.5891]], "relaxed_in": "r²SCAN", "starting_structure": "a calculated one from the Materials Project"}, "values": {"log_moment_slope_with_log_volume": 2.88, "hydrostatic_bulk_modulus_GPa": 293}, "ground_state": {"method": "r²SCAN", "program": "dft", "energy_above_hull_meV_per_atom": 2, "magnetic_order": "antiferromagnetic"}, "notes_on_the_results": {"notes": ["With 2% less and more volume (steps of 0.02 in ln V), and the shape and atoms relaxed, in the same magnetic order, the pressure changes by +6.12 and −5.60 GPa, which is a bulk modulus of 293 GPa. Each 1% of volume changes a by 0.33%, b by 0.34% and c by 0.33%.", "The integral of the spin density's size, which is 0.48 μB per atom, changes by −5.77% when squeezed and by +5.74% when stretched, so d ln m/d ln V is 2.88."]}, "run_times": {"this_property": ["r²SCAN relaxation in a fixed cell, 6 runs (8 atoms, 1,152 k-points, spin-polarised): from 18 s (2 steps) to 26 s (4 steps) on 16 vCPUs (AMD EPYC), summing to 2.3 min."]}}